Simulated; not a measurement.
{"formula": "YFeRhGe2", "space_group": "I-4m2", "property": "relaxed structure and formation energy", "method": {"name": "r²SCAN", "program": "dft", "known_error": "On magnetic metals in our tests, it missed measured formation enthalpies by 0.08 eV per atom and volumes by 2% on average. Its competing phases and elements may have used any of our builds. Put on one zero, their energies agreed within 0.13 meV per atom in nine of ten, but about one magnetic run in fifty ended in another state."}, "notes": ["A learned potential took the relaxation's first steps, and DFT finished it. No distortion of lower symmetry was looked for, except any that an order of spins or orbitals brings, so the crystal may be unstable against one.", "The hull is built from a list of measured and predicted phases of these elements, in the same method. Most of those were relaxed by a learned potential and then loosely by DFT, which in a few left the potential's cell as it was.", "In our tests the cohesive energies of 22 transition metals missed by 0.4 eV per atom on average, and a compound carries its elements' errors in proportion.", "The states at the Fermi level are averaged over about 0.1 eV.", "The formation energy is relative to hcp Y (ferromagnetic in r²SCAN, unlike the real metal; the moments lower that metal by about 40 meV per Y atom), ferromagnetic bcc Fe, fcc Rh and diamond Ge.", "Our list of phases has no other structure of this formula, so none was compared.", "r²SCAN puts the magnetic metals Cr, Fe and Co too low in energy beside many of their compounds, so one that has been made can seem unstable, most of all where that element is among its competing phases. In our tests, the formation energies of CoSb, Co₂P, Zr₂Co, HfCo₂, FeGe, FeSi and Cr₃Si lay about 0.1 to 0.2 eV per atom above measured ones, but those of Pt's alloys with Cr or Fe (CrPt₃, FePt, FePt₃ and Fe₃Pt) lay about as far below.", "r²SCAN can give a metal moments that are too large, or that the real one lacks, and can choose the wrong order."], "caution": "Some of these results are doubtful; see the notes after them.", "structure": {"cell": {"a": 4.051, "c": 10.496}, "sites": [["Y", "2a", 0, 0, 0], ["Fe", "2c", 0, 0.5, 0.25], ["Rh", "2d", 0, 0.5, 0.75], ["Ge", "4e", 0, 0, 0.3807]], "relaxed_in": "r²SCAN", "before_relaxation": {"source": "a calculated one from the Open Quantum Materials Database", "space_group": "I-4m2", "cell": {"a": 4.113, "c": 10.114}, "sites": [["Y", "2a", 0, 0, 0], ["Fe", "2c", 0, 0.5, 0.25], ["Rh", "2d", 0, 0.5, 0.75], ["Ge", "4e", 0, 0, 0.3732]]}}, "values": {"formation_energy_eV_per_atom": -0.671, "energy_above_hull_meV_per_atom": 48, "cohesive_energy_eV_per_atom": 5.07, "band_gap_eV": 0.0, "states_at_fermi_level_per_eV_per_atom": 0.36, "unenhanced_sommerfeld_coefficient_mJ_per_K2_per_mol_of_atoms": 0.84, "density_g_per_cm3": 7.58, "volume_Å3_per_atom": 17.22, "magnetic_order": "antiferromagnetic", "kind_of_order_is_decided_in_this_method": true, "net_moment_μB_per_formula_unit": 0.0, "dimensions_of_bonding": 3, "is_polar": false, "nearest_neighbours_Å": {"Fe–Ge": 2.45, "Rh–Ge": 2.45, "Y–Ge": 3.13}, "neighbours": {"Y": "8 Ge at 3.13 Å, 4 Fe at 3.31 Å and 4 Rh at 3.31 Å", "Fe": "4 Ge at 2.45 Å, 4 Rh at 2.86 Å and 4 Y at 3.31 Å", "Rh": "4 Ge at 2.45 Å, 4 Fe at 2.86 Å and 4 Y at 3.31 Å", "Ge": "2 Fe at 2.45 Å, 2 Rh at 2.45 Å, 1 Ge at 2.51 Å and 4 Y at 3.13 Å"}, "lowest_mixture_of_other_formulas": [{"formula": "YRhGe2", "space_group": "Immm", "share_of_atoms": 0.667, "formation_energy_eV_per_atom": -0.895, "structure_is_by_analogy": true}, {"formula": "Fe9Ge", "space_group": "C2/m", "share_of_atoms": 0.222, "formation_energy_eV_per_atom": -0.05, "structure_is_by_analogy": true}, {"formula": "YRh2Ge2", "space_group": "I4/mmm", "share_of_atoms": 0.056, "formation_energy_eV_per_atom": -0.955, "structure_is_from": "the Materials Project"}, {"formula": "Y2RhGe2", "space_group": "C2/m", "share_of_atoms": 0.056, "formation_energy_eV_per_atom": -1.028, "structure_is_by_analogy": true}], "energy_above_that_mixture_meV_per_atom": 48}, "notes_on_the_results": {"notes": ["In its magnetic order, a distortion strains the crystal by up to 1.0%, which is averaged out in the structure that is given."]}, "run_times": {"relaxation_and_ground_state": ["The learned potential PET-OMat, first guess at the structure, which DFT may not use (5 atoms): 7 s on 4 vCPUs (Intel Xeon).", "r²SCAN single point, 8 runs: from 9 s (5 atoms, 512 k-points, light settings) to 49 s (10 atoms, 256 k-points, spin-polarised, light settings) on 4 vCPUs (AMD EPYC), summing to 3.0 min.", "r²SCAN single point, 5 runs (spin-polarised): from 18 s (10 atoms, 288 k-points, light settings) to 96 s (20 atoms, 144 k-points, light settings) on 16 vCPUs (AMD EPYC), summing to 3.1 min.", "r²SCAN relaxation, 2 runs (5 atoms, 512 k-points, 5 steps): 17 s and 35 s (spin-polarised) on 4 vCPUs (AMD EPYC).", "r²SCAN relaxation, 3 runs (10 atoms, 240 k-points, spin-polarised): from 28 s (6 steps) to 35 s (8 steps) on 16 vCPUs (AMD EPYC), summing to 92 s.", "r²SCAN single point with band energies (10 atoms, 576 k-points, bands at 207 k-points, spin-polarised): 43 s on 16 vCPUs (AMD EPYC).", "Together these used 1.7 vCPU-hours."]}}